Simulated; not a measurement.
{"material": "amorphous Pr₀.₉Ti₀.₁O₀.₉₄N₀.₄ on 4H-SiC", "family": "amorphous insulators on GaN and silicon carbide", "design": {"channel": "4H-SiC", "host": "Pr", "guest": "Ti", "share": 0.1, "nitrogen": 0.3}, "what": "one periodic stack of amorphous Pr₀.₉Ti₀.₁O₀.₉₄N₀.₄ and 4H-SiC(0001), with two interfaces", "formula": "Pr35Ti4C120H24N19O44Si120", "method": "Quenched from the melt with the learned potential PET-MAD, and partly relaxed in r²SCAN (our DFT code) with the channel's inner planes held. The barriers use this stack's line-up, HSE06 edges for the channel, and dielectric-dependent PBE0 edges for the vibrating glass. The channel is two mirrored halves, whose backs are capped with hydrogen and face each other across a gap.", "check_against_measurements": {"summary": "Barriers for holes were compared with 18 photoemission values from three groups, mostly of simple oxides on GaN. A change of insulator within one group's values was 0.63 eV off, against 1.03 eV for predicting no change, but among the metal oxides alone it was hardly better than predicting no change. Barriers for electrons failed the same check (1.6 eV off, no better than no change), and oxynitrides, the interface's own dipole and the other properties are unchecked.", "properties": {"barrier for holes": {"bar": "missed, with an error in a change of 0.63 eV, where 0.5 was allowed and predicting no change gives 1.03", "least_change_taken_as_resolved": "0.65 eV"}}, "failed": {"barrier for electrons": "an error in a change of 1.63 eV, against a bar of 0.50 and 1.60 for predicting no change"}}, "known_limit": "Against 12 measured cases on GaN and SiC, ten of this method's conduction edges were within about 0.8 eV, as often high as low. MgO's was about 3 eV too low, and that of an oxide of Al and Ti 1.5 eV too high. So a change in the barrier for electrons between insulators was no better than predicting none. Where our DFT code holds a lanthanide's 4f shell in the core, it uses pslibrary's PAW files with an added f projector. That projector was set by agreement with VASP, so a repeat in VASP isn't wholly independent.", "caveats": ["The learned potential treated Pr as La. DFT has Pr with its 4f shell in the core, so the edges leave out any 4f levels.", "By our own rule, a cell is partly crystallised if its cations' strongest Bragg peak is over half a perfect crystal's. Glassy ones have 0.15 to 0.4 of it, and some lie between.", "The hybrid's gaps of these glasses can miss those of real films by about 2 eV either way. Silica's is 9.9 eV against a measured 8.9 (Afanas'ev and Stesmans, 2000), and MgO's barriers on GaN are 2.3 eV for holes and 0.1 for electrons, against a measured 1.2 and 2.8 (Supardan and colleagues, 2019)."], "quench_ps": 13.8, "partly_crystallised": false, "strongest_bragg_peak_of_the_cations": 0.411, "barriers_ev": {"electrons": -0.327, "holes": 0.45}, "r2scan_gap_at_one_k_point_ev": 0.991, "largest_force_left_ev_angstrom": 0.472, "structure_from_learned_potential": {"lattice_angstrom": [[9.228, 5.328, 0.0], [-9.228, 5.328, 0.0], [0.0, 0.0, 48.288]], "sites_fractional": [["Si", 0.0012, 0.5031, 0.569], ["Si", 0.1681, 0.8365, 0.57], ["Si", 0.0019, 0.9993, 0.5677], ["Si", 0.1683, 0.3354, 0.567], ["Si", 0.3363, 0.6675, 0.5685], ["Si", 0.3324, 0.1733, 0.5673], ["Si", 0.5032, 0.5035, 0.5661], ["Si", 0.67, 0.8331, 0.568], ["Si", 0.4997, 0.998, 0.5692], ["Si", 0.6664, 0.3342, 0.5685], ["Si", 0.8367, 0.6685, 0.5663], ["Si", 0.8334, 0.1671, 0.569], ["C", 0.1692, 0.6698, 0.556], ["C", 0.3343, 0.0028, 0.5561], ["C", 0.1649, 0.1676, 0.554], ["C", 0.3349, 0.5019, 0.5545], ["C", 0.5017, 0.8336, 0.5553], ["C", 0.501, 0.3355, 0.5541], ["C", 0.669, 0.6688, 0.5536], ["C", 0.8353, 0.0018, 0.5553], ["C", 0.6663, 0.1658, 0.556], ["C", 0.8348, 0.4992, 0.5544], ["C", 0.0043, 0.8355, 0.5545], ["C", 0.9997, 0.3348, 0.5555], ["Si", 0.1669, 0.6675, 0.5162], ["Si", 0.3333, 0.0001, 0.5162], ["Si", 0.1661, 0.1666, 0.5152], ["Si", 0.3335, 0.5005, 0.5153], ["Si", 0.5001, 0.8334, 0.5159], ["Si", 0.5004, 0.3337, 0.5153], ["Si", 0.6669, 0.6671, 0.515], ["Si", 0.8337, 0.0005, 0.5158], ["Si", 0.6665, 0.1664, 0.5161], ["Si", 0.8337, 0.4995, 0.5156], ["Si", 0.0014, 0.8339, 0.5155], ["Si", 0.9994, 0.3334, 0.5159], ["C", 0.1667, 0.5, 0.5024], ["C", 0.3333, 0.8333, 0.5024], ["C", 0.1667, 1.0, 0.5024], ["C", 0.3333, 0.3333, 0.5024], ["C", 0.5, 0.6667, 0.5024], ["C", 0.5, 0.1667, 0.5024], ["C", 0.6667, 0.5, 0.5024], ["C", 0.8333, 0.8333, 0.5024], ["C", 0.6667, 1.0, 0.5024], ["C", 0.8333, 0.3333, 0.5024], ["C", 0.0, 0.6667, 0.5024], ["C", 0.0, 0.1667, 0.5024], ["Si", 0.1667, 0.5, 0.4632], ["Si", 0.3333, 0.8333, 0.4632], ["Si", 0.1667, 1.0, 0.4632], ["Si", 0.3333, 0.3333, 0.4632], ["Si", 0.5, 0.6667, 0.4632], ["Si", 0.5, 0.1667, 0.4632], ["Si", 0.6667, 0.5, 0.4632], ["Si", 0.8333, 0.8333, 0.4632], ["Si", 0.6667, 1.0, 0.4632], ["Si", 0.8333, 0.3333, 0.4632], ["Si", 0.0, 0.6667, 0.4632], ["Si", 0.0, 0.1667, 0.4632], ["C", 0.1667, 0.6667, 0.4502], ["C", 0.3333, 0.0, 0.4502], ["C", 0.1667, 0.1667, 0.4502], ["C", 0.3333, 0.5, 0.4502], ["C", 0.5, 0.8333, 0.4502], ["C", 0.5, 0.3333, 0.4502], ["C", 0.6667, 0.6667, 0.4502], ["C", 0.8333, 0.0, 0.4502], ["C", 0.6667, 0.1667, 0.4502], ["C", 0.8333, 0.5, 0.4502], ["C", 0.0, 0.8333, 0.4502], ["C", 0.0, 0.3333, 0.4502], ["Si", 0.1667, 0.6667, 0.4111], ["Si", 0.3333, 0.0, 0.4111], ["Si", 0.1667, 0.1667, 0.4111], ["Si", 0.3333, 0.5, 0.4111], ["Si", 0.5, 0.8333, 0.4111], ["Si", 0.5, 0.3333, 0.4111], ["Si", 0.6667, 0.6667, 0.4111], ["Si", 0.8333, 0.0, 0.4111], ["Si", 0.6667, 0.1667, 0.4111], ["Si", 0.8333, 0.5, 0.4111], ["Si", 0.0, 0.8333, 0.4111], ["Si", 0.0, 0.3333, 0.4111], ["C", 1.0, 0.5, 0.3982], ["C", 0.1667, 0.8333, 0.3982], ["C", 0.0, 0.0, 0.3982], ["C", 0.1667, 0.3333, 0.3982], ["C", 0.3333, 0.6667, 0.3982], ["C", 0.3333, 0.1667, 0.3982], ["C", 0.5, 0.5, 0.3982], ["C", 0.6667, 0.8333, 0.3982], ["C", 0.5, 1.0, 0.3982], ["C", 0.6667, 0.3333, 0.3982], ["C", 0.8333, 0.6667, 0.3982], ["C", 0.8333, 0.1667, 0.3982], ["Si", 1.0, 0.5, 0.3589], ["Si", 0.1667, 0.8333, 0.3589], ["Si", 0.0, 0.0, 0.3589], ["Si", 0.1667, 0.3333, 0.3589], ["Si", 0.3333, 0.6667, 0.3589], ["Si", 0.3333, 0.1667, 0.3589], ["Si", 0.5, 0.5, 0.3589], ["Si", 0.6667, 0.8333, 0.3589], ["Si", 0.5, 1.0, 0.3589], ["Si", 0.6667, 0.3333, 0.3589], ["Si", 0.8333, 0.6667, 0.3589], ["Si", 0.8333, 0.1667, 0.3589], ["C", 0.1667, 0.6667, 0.3459], ["C", 0.3333, 0.0, 0.3459], ["C", 0.1667, 0.1667, 0.3459], ["C", 0.3333, 0.5, 0.3459], ["C", 0.5, 0.8333, 0.3459], ["C", 0.5, 0.3333, 0.3459], ["C", 0.6667, 0.6667, 0.3459], ["C", 0.8333, 0.0, 0.3459], ["C", 0.6667, 0.1667, 0.3459], ["C", 0.8333, 0.5, 0.3459], ["C", 0.0, 0.8333, 0.3459], ["C", 0.0, 0.3333, 0.3459], ["H", 0.1667, 0.6667, 0.3237], ["H", 0.3333, 0.0, 0.3237], ["H", 0.1667, 0.1667, 0.3237], ["H", 0.3333, 0.5, 0.3237], ["H", 0.5, 0.8333, 0.3237], ["H", 0.5, 0.3333, 0.3237], ["H", 0.6667, 0.6667, 0.3237], ["H", 0.8333, 0.0, 0.3237], ["H", 0.6667, 0.1667, 0.3237], ["H", 0.8333, 0.5, 0.3237], ["H", 0.0, 0.8333, 0.3237], ["H", 0.0, 0.3333, 0.3237], ["Si", 1.0, 0.5, 0.007], ["Si", 0.1707, 0.8446, 0.9958], ["Si", 0.9961, 0.9947, 1.0], ["Si", 0.169, 0.3274, 0.9976], ["Si", 0.3272, 0.6649, 0.9965], ["Si", 0.3415, 0.175, 0.0007], ["Si", 0.5018, 0.5049, 0.9989], ["Si", 0.6639, 0.8363, 0.0002], ["Si", 0.4992, 0.0003, 0.0048], ["Si", 0.6707, 0.3309, 0.0008], ["Si", 0.8373, 0.6668, 0.9967], ["Si", 0.8314, 0.1623, 0.9984], ["C", 0.166, 0.6711, 0.0116], ["C", 0.3336, 0.0034, 0.0134], ["C", 0.167, 0.1643, 0.0129], ["C", 0.3312, 0.4998, 0.0115], ["C", 0.4939, 0.8291, 0.0132], ["C", 0.5069, 0.3402, 0.0134], ["C", 0.6698, 0.67, 0.0118], ["C", 0.8323, 0.0004, 0.0134], ["C", 0.6689, 0.1648, 0.0139], ["C", 0.8333, 0.5, 0.0137], ["C", 0.0016, 0.8316, 0.0124], ["C", 0.0011, 0.331, 0.0115], ["Si", 0.1671, 0.6685, 0.0519], ["Si", 0.3324, 0.0002, 0.0524], ["Si", 0.1669, 0.1664, 0.0517], ["Si", 0.3331, 0.5001, 0.0511], ["Si", 0.4987, 0.8319, 0.0523], ["Si", 0.5011, 0.3351, 0.0521], ["Si", 0.6678, 0.6675, 0.0513], ["Si", 0.8331, 0.9998, 0.052], ["Si", 0.667, 0.1659, 0.0528], ["Si", 0.8329, 0.5009, 0.0528], ["Si", 0.0004, 0.8328, 0.0512], ["Si", 0.0004, 0.332, 0.0521], ["C", 0.1667, 0.5, 0.0651], ["C", 0.3333, 0.8333, 0.0651], ["C", 0.1667, 1.0, 0.0651], ["C", 0.3333, 0.3333, 0.0651], ["C", 0.5, 0.6667, 0.0651], ["C", 0.5, 0.1667, 0.0651], ["C", 0.6667, 0.5, 0.0651], ["C", 0.8333, 0.8333, 0.0651], ["C", 0.6667, 1.0, 0.0651], ["C", 0.8333, 0.3333, 0.0651], ["C", 0.0, 0.6667, 0.0651], ["C", 0.0, 0.1667, 0.0651], ["Si", 0.1667, 0.5, 0.1043], ["Si", 0.3333, 0.8333, 0.1043], ["Si", 0.1667, 1.0, 0.1043], ["Si", 0.3333, 0.3333, 0.1043], ["Si", 0.5, 0.6667, 0.1043], ["Si", 0.5, 0.1667, 0.1043], ["Si", 0.6667, 0.5, 0.1043], ["Si", 0.8333, 0.8333, 0.1043], ["Si", 0.6667, 1.0, 0.1043], ["Si", 0.8333, 0.3333, 0.1043], ["Si", 0.0, 0.6667, 0.1043], ["Si", 0.0, 0.1667, 0.1043], ["C", 0.1667, 0.6667, 0.1173], ["C", 0.3333, 0.0, 0.1173], ["C", 0.1667, 0.1667, 0.1173], ["C", 0.3333, 0.5, 0.1173], ["C", 0.5, 0.8333, 0.1173], ["C", 0.5, 0.3333, 0.1173], ["C", 0.6667, 0.6667, 0.1173], ["C", 0.8333, 0.0, 0.1173], ["C", 0.6667, 0.1667, 0.1173], ["C", 0.8333, 0.5, 0.1173], ["C", 0.0, 0.8333, 0.1173], ["C", 0.0, 0.3333, 0.1173], ["Si", 0.1667, 0.6667, 0.1564], ["Si", 0.3333, 0.0, 0.1564], ["Si", 0.1667, 0.1667, 0.1564], ["Si", 0.3333, 0.5, 0.1564], ["Si", 0.5, 0.8333, 0.1564], ["Si", 0.5, 0.3333, 0.1564], ["Si", 0.6667, 0.6667, 0.1564], ["Si", 0.8333, 0.0, 0.1564], ["Si", 0.6667, 0.1667, 0.1564], ["Si", 0.8333, 0.5, 0.1564], ["Si", 0.0, 0.8333, 0.1564], ["Si", 0.0, 0.3333, 0.1564], ["C", 1.0, 0.5, 0.1694], ["C", 0.1667, 0.8333, 0.1694], ["C", 0.0, 0.0, 0.1694], ["C", 0.1667, 0.3333, 0.1694], ["C", 0.3333, 0.6667, 0.1694], ["C", 0.3333, 0.1667, 0.1694], ["C", 0.5, 0.5, 0.1694], ["C", 0.6667, 0.8333, 0.1694], ["C", 0.5, 1.0, 0.1694], ["C", 0.6667, 0.3333, 0.1694], ["C", 0.8333, 0.6667, 0.1694], ["C", 0.8333, 0.1667, 0.1694], ["Si", 1.0, 0.5, 0.2086], ["Si", 0.1667, 0.8333, 0.2086], ["Si", 0.0, 0.0, 0.2086], ["Si", 0.1667, 0.3333, 0.2086], ["Si", 0.3333, 0.6667, 0.2086], ["Si", 0.3333, 0.1667, 0.2086], ["Si", 0.5, 0.5, 0.2086], ["Si", 0.6667, 0.8333, 0.2086], ["Si", 0.5, 1.0, 0.2086], ["Si", 0.6667, 0.3333, 0.2086], ["Si", 0.8333, 0.6667, 0.2086], ["Si", 0.8333, 0.1667, 0.2086], ["C", 0.1667, 0.6667, 0.2216], ["C", 0.3333, 0.0, 0.2216], ["C", 0.1667, 0.1667, 0.2216], ["C", 0.3333, 0.5, 0.2216], ["C", 0.5, 0.8333, 0.2216], ["C", 0.5, 0.3333, 0.2216], ["C", 0.6667, 0.6667, 0.2216], ["C", 0.8333, 0.0, 0.2216], ["C", 0.6667, 0.1667, 0.2216], ["C", 0.8333, 0.5, 0.2216], ["C", 0.0, 0.8333, 0.2216], ["C", 0.0, 0.3333, 0.2216], ["H", 0.1667, 0.6667, 0.2438], ["H", 0.3333, 0.0, 0.2438], ["H", 0.1667, 0.1667, 0.2438], ["H", 0.3333, 0.5, 0.2438], ["H", 0.5, 0.8333, 0.2438], ["H", 0.5, 0.3333, 0.2438], ["H", 0.6667, 0.6667, 0.2438], ["H", 0.8333, 0.0, 0.2438], ["H", 0.6667, 0.1667, 0.2438], ["H", 0.8333, 0.5, 0.2438], ["H", 0.0, 0.8333, 0.2438], ["H", 0.0, 0.3333, 0.2438], ["Pr", 0.0107, 0.1663, 0.6313], ["N", 0.5637, 0.2387, 0.7149], ["Pr", 0.8379, 0.9983, 0.7077], ["N", 0.9612, 0.0679, 0.9147], ["O", 0.6432, 0.061, 0.8356], ["O", 0.0227, 0.4081, 0.7773], ["Pr", 0.5062, 0.3642, 0.7647], ["O", 0.69, 0.7825, 0.8479], ["N", 0.663, 0.3418, 0.604], ["O", 0.3815, 0.2957, 0.6643], ["Pr", 0.6029, 0.9, 0.6376], ["Pr", 0.466, 0.092, 0.8122], ["N", 0.0087, 0.264, 0.8441], ["N", 0.1886, 0.8641, 0.9607], ["Pr", 0.7745, 0.804, 0.9346], ["Pr", 0.8286, 0.3502, 0.6369], ["N", 0.8369, 0.6692, 0.6012], ["O", 0.6559, 0.2487, 0.7753], ["N", 0.0956, 0.4137, 0.6547], ["Pr", 0.466, 0.8957, 0.9396], ["N", 0.3903, 0.1616, 0.8477], ["Pr", 0.0139, 0.4328, 0.8778], ["O", 0.6902, 0.3213, 0.9682], ["Pr", 0.0992, 0.7528, 0.7138], ["O", 0.8489, 0.9634, 0.6585], ["O", 0.4947, 0.9872, 0.6035], ["Pr", 0.5211, 0.0107, 0.7483], ["O", 0.9815, 0.9793, 0.9669], ["Ti", 0.6432, 0.1519, 0.6921], ["N", 0.7626, 0.5418, 0.6522], ["Pr", 0.5869, 0.1831, 0.8783], ["N", 0.797, 0.4055, 0.8516], ["O", 0.4078, 0.7621, 0.7591], ["O", 0.276, 0.5136, 0.8823], ["N", 0.8493, 0.2601, 0.6981], ["O", 0.4107, 0.6843, 0.6606], ["N", 0.1836, 0.9115, 0.6708], ["Pr", 0.2615, 0.1175, 0.7009], ["O", 0.0226, 0.6921, 0.8889], ["O", 0.0067, 0.5079, 0.6033], ["Pr", 0.6023, 0.7809, 0.8015], ["O", 0.8266, 0.1577, 0.965], ["O", 0.17, 0.8403, 0.6048], ["O", 0.6973, 0.5835, 0.9037], ["O", 0.0959, 0.2253, 0.7076], ["O", 0.3244, 0.1906, 0.6007], ["Pr", 0.7969, 0.619, 0.8633], ["N", 0.2744, 0.233, 0.7844], ["O", 0.1736, 0.3382, 0.601], ["N", 0.2307, 0.8832, 0.8116], ["O", 0.8358, 0.1679, 0.6039], ["Pr", 0.2047, 0.9184, 0.8615], ["Ti", 0.0559, 0.3692, 0.6921], ["Pr", 0.2314, 0.2618, 0.8374], ["Pr", 0.1746, 0.3467, 0.7523], ["O", 0.0497, 0.4176, 0.9262], ["O", 0.1674, 0.308, 0.9643], ["O", 0.0751, 0.0302, 0.8534], ["Pr", 0.1358, 0.9678, 0.7756], ["Ti", 0.6807, 0.5163, 0.6165], ["Pr", 0.6161, 0.4749, 0.6913], ["Pr", 0.1897, 0.6691, 0.6348], ["Ti", 0.9173, 0.2053, 0.9295], ["Pr", 0.1844, 0.0779, 0.9369], ["Pr", 0.8589, 0.4001, 0.7411], ["Pr", 0.434, 0.684, 0.7116], ["O", 0.4225, 0.1957, 0.9118], ["O", 0.6751, 0.8325, 0.6016], ["O", 0.5114, 0.5122, 0.6008], ["O", 0.0252, 0.7115, 0.7622], ["Pr", 0.8004, 0.7331, 0.7489], ["N", 0.312, 0.6716, 0.9616], ["N", 0.1322, 0.5246, 0.7172], ["O", 0.3657, 0.1933, 0.9678], ["O", 0.7536, 0.9249, 0.7613], ["O", 0.612, 0.1338, 0.6541], ["O", 0.6656, 0.7168, 0.7087], ["O", 0.4047, 0.9124, 0.8897], ["Pr", 0.9499, 0.8152, 0.6383], ["O", 0.0151, 0.9316, 0.727], ["N", 0.8413, 0.65, 0.9619], ["O", 0.4055, 0.4483, 0.731], ["Pr", 0.5883, 0.3915, 0.9372], ["O", 0.2891, 0.9738, 0.7399], ["Pr", 0.2057, 0.6725, 0.7894], ["Pr", 0.3111, 0.5017, 0.932], ["Pr", 0.0363, 0.6454, 0.9384], ["O", 0.6475, 0.8493, 0.9671], ["O", 0.8325, 0.5719, 0.7185], ["Pr", 0.8647, 0.0411, 0.8677], ["O", 0.6354, 0.5944, 0.784], ["O", 0.4986, 0.5087, 0.965], ["O", 0.0061, 0.9969, 0.6019], ["O", 0.5279, 0.7505, 0.9156], ["O", 0.3402, 0.6622, 0.603], ["N", 0.5898, 0.966, 0.7056], ["Pr", 0.3466, 0.4621, 0.636], ["Pr", 0.3873, 0.0917, 0.6326], ["N", 0.799, 0.1964, 0.9005], ["Pr", 0.4558, 0.7379, 0.8692], ["Pr", 0.8413, 0.2823, 0.8152], ["O", 0.3765, 0.6712, 0.8203]]}, "structure_after_r2scan": {"lattice_angstrom": [[9.228, 5.328, 0.0], [-9.228, 5.328, 0.0], [0.0, 0.0, 48.288]], "sites_fractional": [["Si", 0.9979, 0.499, 0.569], ["Si", 0.166, 0.8326, 0.5701], ["Si", 0.0021, 0.9961, 0.5675], ["Si", 0.1635, 0.3301, 0.5668], ["Si", 0.3356, 0.6661, 0.5688], ["Si", 0.3317, 0.1724, 0.5678], ["Si", 0.4999, 0.5018, 0.5662], ["Si", 0.6707, 0.8333, 0.5673], ["Si", 0.4975, 0.9953, 0.5684], ["Si", 0.6639, 0.3319, 0.5678], ["Si", 0.8335, 0.6647, 0.5663], ["Si", 0.829, 0.166, 0.5672], ["C", 0.1675, 0.6666, 0.5564], ["C", 0.332, 0.0009, 0.5563], ["C", 0.1644, 0.1649, 0.554], ["C", 0.3314, 0.499, 0.5549], ["C", 0.5008, 0.8316, 0.555], ["C", 0.4992, 0.3346, 0.5541], ["C", 0.6667, 0.6667, 0.5536], ["C", 0.8361, 0.0016, 0.5549], ["C", 0.6624, 0.1637, 0.5549], ["C", 0.8331, 0.4971, 0.5542], ["C", 0.002, 0.8316, 0.5546], ["C", 0.9975, 0.3329, 0.555], ["Si", 0.1667, 0.6669, 0.5163], ["Si", 0.3328, 0.9999, 0.5163], ["Si", 0.166, 0.1661, 0.5153], ["Si", 0.333, 0.5, 0.5155], ["Si", 0.4999, 0.8328, 0.5157], ["Si", 0.5, 0.3335, 0.5153], ["Si", 0.6665, 0.6666, 0.5151], ["Si", 0.8341, 0.0005, 0.5156], ["Si", 0.6657, 0.1661, 0.5156], ["Si", 0.8335, 0.4992, 0.5155], ["Si", 0.0009, 0.8331, 0.5155], ["Si", 0.9993, 0.3333, 0.5156], ["C", 0.1667, 0.5, 0.5024], ["C", 0.3333, 0.8333, 0.5024], ["C", 0.1667, 1.0, 0.5024], ["C", 0.3333, 0.3333, 0.5024], ["C", 0.5, 0.6667, 0.5024], ["C", 0.5, 0.1667, 0.5024], ["C", 0.6667, 0.5, 0.5024], ["C", 0.8333, 0.8333, 0.5024], ["C", 0.6667, 1.0, 0.5024], ["C", 0.8333, 0.3333, 0.5024], ["C", 0.0, 0.6667, 0.5024], ["C", 0.0, 0.1667, 0.5024], ["Si", 0.1667, 0.5, 0.4632], ["Si", 0.3333, 0.8333, 0.4632], ["Si", 0.1667, 1.0, 0.4632], ["Si", 0.3333, 0.3333, 0.4632], ["Si", 0.5, 0.6667, 0.4632], ["Si", 0.5, 0.1667, 0.4632], ["Si", 0.6667, 0.5, 0.4632], ["Si", 0.8333, 0.8333, 0.4632], ["Si", 0.6667, 1.0, 0.4632], ["Si", 0.8333, 0.3333, 0.4632], ["Si", 0.0, 0.6667, 0.4632], ["Si", 0.0, 0.1667, 0.4632], ["C", 0.1667, 0.6667, 0.4502], ["C", 0.3333, 0.0, 0.4502], ["C", 0.1667, 0.1667, 0.4502], ["C", 0.3333, 0.5, 0.4502], ["C", 0.5, 0.8333, 0.4502], ["C", 0.5, 0.3333, 0.4502], ["C", 0.6667, 0.6667, 0.4502], ["C", 0.8333, 0.0, 0.4502], ["C", 0.6667, 0.1667, 0.4502], ["C", 0.8333, 0.5, 0.4502], ["C", 0.0, 0.8333, 0.4502], ["C", 0.0, 0.3333, 0.4502], ["Si", 0.1667, 0.6667, 0.4111], ["Si", 0.3333, 0.0, 0.4111], ["Si", 0.1667, 0.1667, 0.4111], ["Si", 0.3333, 0.5, 0.4111], ["Si", 0.5, 0.8333, 0.4111], ["Si", 0.5, 0.3333, 0.4111], ["Si", 0.6667, 0.6667, 0.4111], ["Si", 0.8333, 0.0, 0.4111], ["Si", 0.6667, 0.1667, 0.4111], ["Si", 0.8333, 0.5, 0.4111], ["Si", 0.0, 0.8333, 0.4111], ["Si", 0.0, 0.3333, 0.4111], ["C", 1.0, 0.5, 0.3982], ["C", 0.1667, 0.8333, 0.3982], ["C", 0.0, 0.0, 0.3982], ["C", 0.1667, 0.3333, 0.3982], ["C", 0.3333, 0.6667, 0.3982], ["C", 0.3333, 0.1667, 0.3982], ["C", 0.5, 0.5, 0.3982], ["C", 0.6667, 0.8333, 0.3982], ["C", 0.5, 1.0, 0.3982], ["C", 0.6667, 0.3333, 0.3982], ["C", 0.8333, 0.6667, 0.3982], ["C", 0.8333, 0.1667, 0.3982], ["Si", 1.0, 0.5, 0.3589], ["Si", 0.1667, 0.8333, 0.3589], ["Si", 0.0, 0.0, 0.3589], ["Si", 0.1667, 0.3333, 0.3589], ["Si", 0.3333, 0.6667, 0.3589], ["Si", 0.3333, 0.1667, 0.3589], ["Si", 0.5, 0.5, 0.3589], ["Si", 0.6667, 0.8333, 0.3589], ["Si", 0.5, 1.0, 0.3589], ["Si", 0.6667, 0.3333, 0.3589], ["Si", 0.8333, 0.6667, 0.3589], ["Si", 0.8333, 0.1667, 0.3589], ["C", 0.1667, 0.6667, 0.3459], ["C", 0.3333, 0.0, 0.3459], ["C", 0.1667, 0.1667, 0.3459], ["C", 0.3333, 0.5, 0.3459], ["C", 0.5, 0.8333, 0.3459], ["C", 0.5, 0.3333, 0.3459], ["C", 0.6667, 0.6667, 0.3459], ["C", 0.8333, 0.0, 0.3459], ["C", 0.6667, 0.1667, 0.3459], ["C", 0.8333, 0.5, 0.3459], ["C", 0.0, 0.8333, 0.3459], ["C", 0.0, 0.3333, 0.3459], ["H", 0.1667, 0.6667, 0.3237], ["H", 0.3333, 0.0, 0.3237], ["H", 0.1667, 0.1667, 0.3237], ["H", 0.3333, 0.5, 0.3237], ["H", 0.5, 0.8333, 0.3237], ["H", 0.5, 0.3333, 0.3237], ["H", 0.6667, 0.6667, 0.3237], ["H", 0.8333, 0.0, 0.3237], ["H", 0.6667, 0.1667, 0.3237], ["H", 0.8333, 0.5, 0.3237], ["H", 0.0, 0.8333, 0.3237], ["H", 0.0, 0.3333, 0.3237], ["Si", 0.9992, 0.4987, 0.0071], ["Si", 0.1694, 0.844, 0.9953], ["Si", 0.9962, 0.9942, 0.9998], ["Si", 0.1696, 0.3268, 0.9972], ["Si", 0.3246, 0.6628, 0.9961], ["Si", 0.3426, 0.1761, 0.0003], ["Si", 0.5004, 0.5055, 0.9988], ["Si", 0.6653, 0.8364, 0.9999], ["Si", 0.4991, 0.0005, 0.0084], ["Si", 0.6707, 0.3305, 0.0006], ["Si", 0.8372, 0.666, 0.9967], ["Si", 0.8316, 0.1611, 0.998], ["C", 0.1652, 0.6705, 0.0112], ["C", 0.3335, 0.0032, 0.013], ["C", 0.1675, 0.1638, 0.0125], ["C", 0.3305, 0.4997, 0.0114], ["C", 0.4936, 0.8292, 0.0126], ["C", 0.5071, 0.3408, 0.0132], ["C", 0.6691, 0.6697, 0.0117], ["C", 0.8326, 0.0001, 0.0132], ["C", 0.6692, 0.1644, 0.0139], ["C", 0.8331, 0.499, 0.0137], ["C", 0.0014, 0.8314, 0.0123], ["C", 0.0008, 0.3302, 0.0111], ["Si", 0.1663, 0.668, 0.0518], ["Si", 0.3317, 0.0003, 0.0526], ["Si", 0.1671, 0.1665, 0.0515], ["Si", 0.3326, 0.4997, 0.0509], ["Si", 0.4987, 0.8314, 0.0526], ["Si", 0.5012, 0.3355, 0.0519], ["Si", 0.6682, 0.6677, 0.0511], ["Si", 0.8333, 0.9996, 0.0518], ["Si", 0.6676, 0.1664, 0.0531], ["Si", 0.8327, 0.5009, 0.0527], ["Si", 0.0001, 0.8325, 0.0511], ["Si", 0.0004, 0.3318, 0.052], ["C", 0.1667, 0.5, 0.0651], ["C", 0.3333, 0.8333, 0.0651], ["C", 0.1667, 1.0, 0.0651], ["C", 0.3333, 0.3333, 0.0651], ["C", 0.5, 0.6667, 0.0651], ["C", 0.5, 0.1667, 0.0651], ["C", 0.6667, 0.5, 0.0651], ["C", 0.8333, 0.8333, 0.0651], ["C", 0.6667, 1.0, 0.0651], ["C", 0.8333, 0.3333, 0.0651], ["C", 0.0, 0.6667, 0.0651], ["C", 0.0, 0.1667, 0.0651], ["Si", 0.1667, 0.5, 0.1043], ["Si", 0.3333, 0.8333, 0.1043], ["Si", 0.1667, 1.0, 0.1043], ["Si", 0.3333, 0.3333, 0.1043], ["Si", 0.5, 0.6667, 0.1043], ["Si", 0.5, 0.1667, 0.1043], ["Si", 0.6667, 0.5, 0.1043], ["Si", 0.8333, 0.8333, 0.1043], ["Si", 0.6667, 1.0, 0.1043], ["Si", 0.8333, 0.3333, 0.1043], ["Si", 0.0, 0.6667, 0.1043], ["Si", 0.0, 0.1667, 0.1043], ["C", 0.1667, 0.6667, 0.1173], ["C", 0.3333, 0.0, 0.1173], ["C", 0.1667, 0.1667, 0.1173], ["C", 0.3333, 0.5, 0.1173], ["C", 0.5, 0.8333, 0.1173], ["C", 0.5, 0.3333, 0.1173], ["C", 0.6667, 0.6667, 0.1173], ["C", 0.8333, 0.0, 0.1173], ["C", 0.6667, 0.1667, 0.1173], ["C", 0.8333, 0.5, 0.1173], ["C", 0.0, 0.8333, 0.1173], ["C", 0.0, 0.3333, 0.1173], ["Si", 0.1667, 0.6667, 0.1564], ["Si", 0.3333, 0.0, 0.1564], ["Si", 0.1667, 0.1667, 0.1564], ["Si", 0.3333, 0.5, 0.1564], ["Si", 0.5, 0.8333, 0.1564], ["Si", 0.5, 0.3333, 0.1564], ["Si", 0.6667, 0.6667, 0.1564], ["Si", 0.8333, 0.0, 0.1564], ["Si", 0.6667, 0.1667, 0.1564], ["Si", 0.8333, 0.5, 0.1564], ["Si", 0.0, 0.8333, 0.1564], ["Si", 0.0, 0.3333, 0.1564], ["C", 1.0, 0.5, 0.1694], ["C", 0.1667, 0.8333, 0.1694], ["C", 0.0, 0.0, 0.1694], ["C", 0.1667, 0.3333, 0.1694], ["C", 0.3333, 0.6667, 0.1694], ["C", 0.3333, 0.1667, 0.1694], ["C", 0.5, 0.5, 0.1694], ["C", 0.6667, 0.8333, 0.1694], ["C", 0.5, 1.0, 0.1694], ["C", 0.6667, 0.3333, 0.1694], ["C", 0.8333, 0.6667, 0.1694], ["C", 0.8333, 0.1667, 0.1694], ["Si", 1.0, 0.5, 0.2086], ["Si", 0.1667, 0.8333, 0.2086], ["Si", 0.0, 0.0, 0.2086], ["Si", 0.1667, 0.3333, 0.2086], ["Si", 0.3333, 0.6667, 0.2086], ["Si", 0.3333, 0.1667, 0.2086], ["Si", 0.5, 0.5, 0.2086], ["Si", 0.6667, 0.8333, 0.2086], ["Si", 0.5, 1.0, 0.2086], ["Si", 0.6667, 0.3333, 0.2086], ["Si", 0.8333, 0.6667, 0.2086], ["Si", 0.8333, 0.1667, 0.2086], ["C", 0.1667, 0.6667, 0.2216], ["C", 0.3333, 0.0, 0.2216], ["C", 0.1667, 0.1667, 0.2216], ["C", 0.3333, 0.5, 0.2216], ["C", 0.5, 0.8333, 0.2216], ["C", 0.5, 0.3333, 0.2216], ["C", 0.6667, 0.6667, 0.2216], ["C", 0.8333, 0.0, 0.2216], ["C", 0.6667, 0.1667, 0.2216], ["C", 0.8333, 0.5, 0.2216], ["C", 0.0, 0.8333, 0.2216], ["C", 0.0, 0.3333, 0.2216], ["H", 0.1667, 0.6667, 0.2438], ["H", 0.3333, 0.0, 0.2438], ["H", 0.1667, 0.1667, 0.2438], ["H", 0.3333, 0.5, 0.2438], ["H", 0.5, 0.8333, 0.2438], ["H", 0.5, 0.3333, 0.2438], ["H", 0.6667, 0.6667, 0.2438], ["H", 0.8333, 0.0, 0.2438], ["H", 0.6667, 0.1667, 0.2438], ["H", 0.8333, 0.5, 0.2438], ["H", 0.0, 0.8333, 0.2438], ["H", 0.0, 0.3333, 0.2438], ["Pr", 0.9705, 0.1371, 0.6281], ["N", 0.5625, 0.208, 0.7132], ["Pr", 0.8211, 0.9552, 0.7051], ["N", 0.9644, 0.0654, 0.9138], ["O", 0.6766, 0.0337, 0.8316], ["O", 0.996, 0.391, 0.7766], ["Pr", 0.4754, 0.3378, 0.7708], ["O", 0.6923, 0.7682, 0.8511], ["N", 0.657, 0.3369, 0.6033], ["O", 0.3666, 0.2652, 0.6651], ["Pr", 0.5678, 0.8609, 0.6347], ["Pr", 0.4594, 0.0138, 0.8131], ["N", 0.0091, 0.2642, 0.8438], ["N", 0.19, 0.8685, 0.9601], ["Pr", 0.7813, 0.807, 0.9351], ["Pr", 0.8101, 0.3328, 0.6366], ["N", 0.8289, 0.658, 0.6012], ["O", 0.606, 0.1945, 0.7777], ["N", 0.0795, 0.3802, 0.6534], ["Pr", 0.4743, 0.8908, 0.9389], ["N", 0.397, 0.1304, 0.8438], ["Pr", 0.0074, 0.4258, 0.878], ["O", 0.6916, 0.3168, 0.9682], ["Pr", 0.0879, 0.7152, 0.7166], ["O", 0.8361, 0.9327, 0.6576], ["O", 0.489, 0.979, 0.6025], ["Pr", 0.4739, 0.9946, 0.7452], ["O", 0.9813, 0.9801, 0.9667], ["Ti", 0.6255, 0.1089, 0.6899], ["N", 0.745, 0.5197, 0.6527], ["Pr", 0.5733, 0.1897, 0.8792], ["N", 0.7954, 0.4051, 0.8517], ["O", 0.3147, 0.7385, 0.7467], ["O", 0.2734, 0.5264, 0.8821], ["N", 0.8289, 0.2136, 0.6949], ["O", 0.3936, 0.6467, 0.6602], ["N", 0.1779, 0.8722, 0.6694], ["Pr", 0.2245, 0.0767, 0.6996], ["O", 0.032, 0.691, 0.8897], ["O", 0.9974, 0.4976, 0.6034], ["Pr", 0.6422, 0.7947, 0.8058], ["O", 0.8237, 0.1536, 0.9647], ["O", 0.1684, 0.8326, 0.6051], ["O", 0.7089, 0.5851, 0.9061], ["O", 0.0747, 0.1868, 0.709], ["O", 0.3265, 0.1915, 0.6014], ["Pr", 0.8094, 0.6241, 0.8654], ["N", 0.2387, 0.2231, 0.7875], ["O", 0.157, 0.3214, 0.6006], ["N", 0.1948, 0.8557, 0.8111], ["O", 0.8198, 0.1682, 0.6018], ["Pr", 0.1964, 0.905, 0.8594], ["Ti", 0.0341, 0.3254, 0.6905], ["Pr", 0.2187, 0.2388, 0.8372], ["Pr", 0.1506, 0.3243, 0.7519], ["O", 0.0447, 0.4117, 0.9261], ["O", 0.1706, 0.3077, 0.9639], ["O", 0.0577, 0.0064, 0.8496], ["Pr", 0.101, 0.954, 0.7788], ["Ti", 0.6715, 0.5074, 0.6168], ["Pr", 0.5973, 0.442, 0.6923], ["Pr", 0.1768, 0.643, 0.6349], ["Ti", 0.912, 0.2, 0.9286], ["Pr", 0.1859, 0.0795, 0.9373], ["Pr", 0.8281, 0.3482, 0.7372], ["Pr", 0.4156, 0.6583, 0.7098], ["O", 0.4231, 0.223, 0.9097], ["O", 0.6852, 0.8379, 0.6008], ["O", 0.5046, 0.509, 0.601], ["O", 0.0108, 0.7022, 0.7629], ["Pr", 0.7843, 0.6915, 0.7492], ["N", 0.3079, 0.6704, 0.9611], ["N", 0.0869, 0.4744, 0.7157], ["O", 0.3699, 0.1951, 0.9674], ["O", 0.8059, 0.9033, 0.7676], ["O", 0.5953, 0.0992, 0.6521], ["O", 0.6455, 0.6841, 0.7101], ["O", 0.4159, 0.919, 0.8887], ["Pr", 0.9484, 0.8009, 0.638], ["O", 0.9841, 0.878, 0.7196], ["N", 0.8398, 0.6463, 0.9619], ["O", 0.3866, 0.4251, 0.7346], ["Pr", 0.592, 0.4018, 0.9394], ["O", 0.2659, 0.0019, 0.7427], ["Pr", 0.178, 0.6547, 0.7879], ["Pr", 0.3042, 0.4994, 0.9318], ["Pr", 0.0378, 0.6445, 0.9385], ["O", 0.647, 0.8489, 0.9668], ["O", 0.8161, 0.5314, 0.719], ["Pr", 0.8617, 0.0411, 0.8673], ["O", 0.6157, 0.5747, 0.7859], ["O", 0.4942, 0.5114, 0.9648], ["O", 0.0101, 0.9874, 0.6017], ["O", 0.5366, 0.7497, 0.9149], ["O", 0.3449, 0.6647, 0.6035], ["N", 0.5686, 0.9282, 0.7064], ["Pr", 0.3262, 0.4197, 0.6349], ["Pr", 0.3692, 0.0632, 0.6314], ["N", 0.7922, 0.1884, 0.9], ["Pr", 0.4618, 0.741, 0.8699], ["Pr", 0.8333, 0.2748, 0.8158], ["O", 0.4115, 0.7548, 0.8147]]}, "definitions": "The barrier for holes is the channel's valence edge less the insulator's, and that for electrons is the insulator's conduction edge less the channel's. By our own rule, the glass's valence edge passes over one filled level for every 20 anions, which in oxides usually puts it 0.2 to 0.7 eV under the highest, and with nitrogen can put it further. Its conduction edge passes over up to as many empty levels that are spread over fewer than ten atoms.", "run_times": ["r²SCAN and HSE06 on the channel's crystal in our DFT code (8 atoms): 8 s on 16 vCPUs (Intel Xeon).", "melt, quench and vibrations of the glass with PET-MAD, 6 runs (94 atoms): 745 to 2,291 s each on 4 vCPUs (AMD EPYC, Intel Xeon).", "r²SCAN relaxation of the glass in our DFT code, 6 runs (94 atoms): 591 to 1,099 s each on 16 vCPUs (Intel Xeon).", "levels of the glass in our DFT code, once with HSE06 and twice with dielectric-dependent PBE0, 6 runs (94 atoms): 451 to 552 s each on 16 vCPUs (Intel Xeon).", "melt and quench of the insulator on the channel with PET-MAD, 10 runs (270 atoms): 620 to 3,597 s each on 16 vCPUs (AMD EPYC, Intel Xeon).", "r²SCAN relaxation of the stack in our DFT code, 10 runs (366 atoms): 353 to 1,117 s each on 16 vCPUs (AMD EPYC, Intel Xeon)."]}